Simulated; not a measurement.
{"formula": "Rb2Hf6O13", "space_group": "C2/m", "property": "refractive index and optical absorption", "method": {"name": "r²SCAN by independent particles, moved to HSE06's gap, without excitons, local fields, phonons or spin–orbit coupling", "program": "dft", "known_error": "In our tests on 54 crystals with direct gaps over 1.2 eV, it missed the refractive index measured below the gap by 3% on average, while Abbe numbers were about a quarter too high, and absorption near the edge was often only half the measured."}, "notes": ["The onsets share the error of HSE06's gap. In our tests on 19 crystals other than halides to which it gave over 6 eV, HSE06 missed the measured gap, mostly an edge of absorption, by 0.65 eV on average, and was usually too narrow.", "The remaining notes are on the crystal's structure and ground state.", "The gap in r²SCAN is typically 20 to 30% too narrow, by our tests."], "structure": {"cell": {"a": 16.953, "b": 3.996, "c": 9.759, "beta": 99.25}, "sites": [["Rb", "4i", 0.4562, 0, 0.252], ["Hf", "4i", 0.1129, 0, 0.0934], ["Hf", "4i", 0.1714, 0, 0.4349], ["Hf", "4i", 0.2322, 0, 0.7773], ["O", "2a", 0, 0, 0], ["O", "4i", 0.0784, 0, 0.2903], ["O", "4i", 0.1382, 0, 0.6188], ["O", "4i", 0.165, 0, 0.9182], ["O", "4i", 0.2363, 0, 0.2436], ["O", "4i", 0.2934, 0, 0.5724], ["O", "4i", 0.3548, 0, 0.8823]], "relaxed_in": "r²SCAN", "starting_structure": "a guess, made by putting other elements into another crystal's structure, and relaxing or resizing it with learned potentials"}, "values": {"refractive_index_at_long_wavelengths": 1.86, "electronic_permittivity": 3.46, "refractive_index_at_589_nm": 1.89, "refractive_index_at_589_nm_by_polarisation": {"along b": 1.86, "at 3° from a": 1.88, "nearly perpendicular to the ab plane": 1.93}, "birefringence_at_long_wavelengths": 0.066, "birefringence_at_589_nm": 0.07, "abbe_number": 47, "onset_of_direct_absorption_at_1_per_μm_eV": 6.49, "onset_above_band_gap_eV": 0.34, "onset_of_direct_absorption_at_10_per_μm_eV": 6.77, "direct_absorption_at_589_nm_per_μm": 0, "efficiency_of_an_ideal_solar_cell_0.5_μm_thick_by_direct_absorption_percent": 0.0}, "ground_state": {"method": "r²SCAN", "program": "dft", "energy_above_hull_meV_per_atom": 11, "magnetic_order": "none"}, "notes_on_the_results": {"notes": ["Every transition is moved up by 0.98 eV, which makes the least direct gap 6.43 eV, as in HSE06. The band gap in HSE06 is 6.15 eV, and without phonons nothing is absorbed between the two.", "The transition across r²SCAN's least direct gap, at Γ, is weak: its Kane energy 2|p|²/m is 0.27 eV, as a mean over polarisations. The first transition at that point whose mean Kane energy is 1 eV or more lies 0.67 eV higher.", "The polarisations' onsets lie close together: their spread, from where one reaches 1 per μm to where all do, is 0.07 eV.", "Up to 13 eV, the mean ε₂, smoothed by 0.1 eV, has peaks of 5.2 at 7.8 eV and 3.8 at 12.6 eV."]}, "run_times": {"this_property": ["HSE06 single point with band energies (21 atoms, 25 k-points, bands at 7 k-points): 17 s on 16 vCPUs (AMD EPYC).", "r²SCAN single point with independent-particle optics (21 atoms, 60 k-points, 224 bands, k·p interpolation between the k-points): 4.7 min on 4 vCPUs (Intel Xeon).", "r²SCAN single point with independent-particle optics (21 atoms, 60 k-points, 1 k-point for the optics, 72 empty bands): 71 s on 4 vCPUs (Intel Xeon).", "Together these used 28 vCPU-minutes."]}}